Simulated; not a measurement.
{"step": "cyclo[CCHCH(O)CHCHCH]* → cyclo[CCCH(O)CHCHCH]* + H*", "face": "Mo(110)", "about": "Part of a network of reactions for the thermal atomic layer deposition of Mo on itself. The slab was cut from the crystal at rev-vdW-DF2's lattice (a = 3.149 Å), and is 6.7 Å thick, with its lowest 50% of atoms held. In rev-vdW-DF2's tests of this slab with Cl, CO and an adatom, a finer k-mesh than the energies' moved an energy of adsorption by up to 0.03 eV (1.5%), a wider cell (where the site was the same) by 0.02 eV (0.8%), and more held layers by 0.02 eV (0.9%), where the percentages are of those energies' mean size. ", "method": "Plane-wave PAW DFT in our DFT code. rev-vdW-DF2 made the structures and vibrations, from starts that learned potentials proposed, and r²SCAN+rVV10, optB88-vdW and RPBE are single points on those structures. optB88-vdW is close kin to rev-vdW-DF2, so their agreement shows little, and RPBE has no dispersion, so it binds large fragments too weakly. A star marks what is adsorbed. Each fragment is alone in its cell on a clean face, where a film that grows is crowded and rough. Energies are electronic, with no zero-point energy unless they say so. The slab is Mo64, with its lowest 32 atoms held, in a cell of 1.12 nm² by 22.5 Å, with a dipole correction. Its k-mesh is 2×2 shifted for structures and 3×3 for energies, which are extrapolated from a Gaussian smearing of 0.2 eV. Each energy had a search for lower electronic states. rev-vdW-DF2's also tested for a magnet, and the other methods have spin only where it found one. Wavenumbers are with the slab held still, so by the reduced mass the stretch of a bond to one of its atoms is too low, by up to about half where that atom is much the lighter. Reactants and products are each at their lowest found, and apart, from runs that aren't among those timed here. Atoms count as bonded within 1.22 times the sum of their covalent radii plus 0.1 Å, and hollows of different stacking aren't told apart.", "search": "The learned potential PET-MAD began 18 scans and 40 guesses with the bonds half made, and refined the lowest, which it also tried at 24 other places. Another learned potential climbed from 32 copies of the lowest tops. DFT tried 4 of the lowest paths, and a lower one may exist. Moves between sites and conformers are taken to be faster than the step. One calculator jumped between all these structures, which is the likely cause of any warning on its trajectory's energy.", "known_errors": ["Against 15 barriers of small molecules on Ru, Rh, Ir and NiAl, derived from measurements (three are those of functionals that match molecular beams, one of them RPBE), the mean absolute error was 0.41 eV (46% of the mean size) in rev-vdW-DF2, 0.50 (55%) in r²SCAN+rVV10, 0.35 (39%) in optB88-vdW and 0.16 (18%) in RPBE. On average rev-vdW-DF2 put the 7 from the gas 0.56 eV (77%) too low, the 5 splittings on the surface 0.29 eV (31%) too low and the 3 recombinations 0.28 eV (22%) too high. In rev-vdW-DF2, 29 differences between them of over 0.2 eV (0.87 on average) were 58% off, and 86% had the right sign. So rev-vdW-DF2 missed our pass mark (0.2 eV and 25%, with differences under 50% off and 85% right in sign). RPBE met it. Trends between faces are barely tested. No measured case had a halogen, a precursor or a large ligand, or was on Mo or a silicide.", "A random 162 steps were searched again on PET-MAD alone, about three times as hard and from another seed. In rev-vdW-DF2 its top was over 0.1 eV lower (about 14% of a typical barrier) in 24, and that much higher in 11. Only 10 of the lower ones were converged saddles that lead to the products, and those were at most 0.5 eV lower.", "As a test of the program alone, VASP made r²SCAN+rVV10 single points on the same structures for 1099 steps of smaller fragments without spin. Its barriers differed from our DFT code's by a mean 0.004 eV (0.6% of their mean size), and by at most 0.03."], "outcome": "The top is a saddle that was converged on DFT's forces, with a negative curvature along its mode. DFT relaxations from its two sides gave the structures before and after it. Those could stop at 0.05 eV/Å, so either may be a shelf and no true minimum.", "top_above_the_reactants_eV": {"rev-vdW-DF2": 1.11, "r²SCAN+rVV10": 1.14, "optB88-vdW": 1.17, "RPBE": 1.16, "range": "0.06 eV, 5% of their mean size (0.06 eV without RPBE)"}, "reaction_energy_eV": {"rev-vdW-DF2": -0.09, "r²SCAN+rVV10": -0.18, "optB88-vdW": -0.05, "RPBE": -0.04, "range": "0.14 eV, of values near zero (0.13 eV without RPBE)", "signs": "agree"}, "rates": {"about": "By transition-state theory, at kT/h over the highest in free energy of the top and the two sides, with no tunnelling, diffusion or count of equivalent paths. Where two fragments meet, a constant is per site, and is to be multiplied by both coverages. The adsorbate's atoms vibrate harmonically on a rigid slab, with imaginary modes and those under 50 cm⁻¹ raised to that, which understates the entropy of what is loosely bound.", "°C": [200, 300, 400], "forward": {"rev-vdW-DF2_zero_point_change_to_the_top_eV": -0.14, "rev-vdW-DF2_prefactor_over_the_top_at_300_°C_per_s": "1.4e+13", "log10_rate_constant_per_s": {"rev-vdW-DF2": [2.7, 4.6, 5.9], "r²SCAN+rVV10": [2.5, 4.4, 5.7], "optB88-vdW": [2.1, 4.1, 5.5], "RPBE": [2.2, 4.2, 5.6], "range": [0.6, 0.5, 0.4], "range_without_RPBE": [0.6, 0.5, 0.4]}}, "backward": {"rev-vdW-DF2_zero_point_change_to_the_top_eV": -0.04, "rev-vdW-DF2_prefactor_over_the_top_at_300_°C_per_s": "1.3e+13", "log10_rate_constant_per_s": {"rev-vdW-DF2": [0.7, 2.9, 4.5], "r²SCAN+rVV10": [-0.5, 1.9, 3.6], "optB88-vdW": [0.6, 2.8, 4.4], "RPBE": [0.7, 3.0, 4.5], "range": [1.2, 1.1, 0.9], "range_without_RPBE": [1.2, 1.0, 0.9]}}}, "in_rev-vdW-DF2": {"apart": {"cyclo[CCHCH(O)CHCHCH]*": "O to 2 Mo; C to 1 Mo (×2); C to 3 Mo; C to 2 Mo (×2)", "H*": "H to 3 Mo", "cyclo[CCCH(O)CHCHCH]*": "O to 2 Mo; C to 1 Mo (×3); C to 3 Mo (×2); C to 2 Mo"}, "along_the_path": {"before": {"eV_against_the_top_on_the_structures_mesh": -0.71, "parting_C4–H5_Å": 1.1, "bonded": "O to 2 Mo; C to 1 Mo (×3); C to 2 Mo (×2); C to 3 Mo"}, "top": {"eV_against_the_top_on_the_structures_mesh": 0.0, "parting_C4–H5_Å": 1.49, "bonded": "O to 2 Mo; C to 1 Mo (×3); C to 3 Mo (×2); H to 1 Mo; C to 2 Mo"}, "after": {"eV_against_the_top_on_the_structures_mesh": -1.17, "parting_C4–H5_Å": 3.29, "bonded": "O to 2 Mo; C to 1 Mo (×3); C to 3 Mo (×2); H to 3 Mo; C to 2 Mo"}}, "at_the_top": {"bonds_to_the_slab_Å": {"O1–Mo(s)": [2.1, 2.26], "C2–Mo(s)": [2.63], "C4–Mo(s)": [2.19, 2.22, 2.44], "H5–Mo(s)": [1.87], "C6–Mo(s)": [2.22, 2.25, 2.39], "C7–Mo(s)": [2.38], "C9–Mo(s)": [2.34], "C11–Mo(s)": [2.33, 2.59]}, "own_bonds_Å": {"O1–C2": 1.45, "C2–C4": 1.55, "C4–C6": 1.45, "C6–C7": 1.45, "C7–C9": 1.42, "C2–C11": 1.52, "C9–C11": 1.44}, "bader_charge_e": -2.03, "bader_charges_e": {"O1": -1.07, "C2": 0.5, "C4": -0.49, "C6": -0.51, "C7": -0.11, "C9": -0.13, "C11": -0.27}, "work_function_eV": {"clean": 4.84, "with_it": 4.21}, "d_band_centre_of_the_bonded_atoms_when_clean_eV": -0.21, "largest_move_of_a_slab_atom_Å": 0.34, "wavenumbers_cm-1": "1006i 135 154 192 283 323 347 391 431 471 491 518 582 596 660 774 791 840 865 902 934 953 986 1050 1090 1186 1220 1233 1259 1344 1379 1478 2868 2882 3060 3073", "structure_Å": "O1 0.00 0.00 1.69; C2 0.95 -0.87 2.36; H3 1.01 -0.54 3.42; C4 2.28 -0.79 1.56; H5 2.81 0.59 1.67; C6 3.28 -1.83 1.63; C7 2.94 -3.04 2.34; H8 3.69 -3.78 2.63; C9 1.56 -3.32 2.52; H10 1.25 -4.30 2.91; C11 0.57 -2.33 2.16; H12 -0.48 -2.57 2.43; Mo(s) -1.63 -0.02 0.13; Mo(s) 1.07 0.00 -0.12; Mo(s) 1.82 -2.80 0.26; Mo(s) 3.77 0.01 0.17; Mo(s) 4.70 -2.57 0.04; Mo(s) -0.85 -2.66 0.02"}}, "run_times": ["a search for a fragment's poses with the learned potential PET-MAD (76 atoms): 705 s on 16 vCPUs (AMD EPYC).", "a search for a step's saddles with the learned potential PET-MAD (76 atoms): 430 s on 16 vCPUs (AMD EPYC).", "rev-vdW-DF2 search for a saddle and its ends in our DFT code, with the learned potential PET-MAD choosing the steps, 2 runs (76 atoms): 568 to 878 s each on 16 vCPUs (AMD EPYC, Intel Xeon).", "rev-vdW-DF2 relaxation of a slab in our DFT code (64 atoms): 29 s on 16 vCPUs (AMD EPYC).", "rev-vdW-DF2 single point on a slab in our DFT code, with a search for lower electronic states, 3 runs (64 to 76 atoms): 19 to 466 s each on 16 vCPUs (AMD EPYC).", "r²SCAN+rVV10 single point on a slab in our DFT code, with a search for lower electronic states, 2 runs (64 to 76 atoms): 123 to 182 s each on 16 vCPUs (AMD EPYC).", "optB88-vdW single point on a slab in our DFT code, with a search for lower electronic states, 2 runs (64 to 76 atoms): 37 to 65 s each on 16 vCPUs (AMD EPYC).", "RPBE single point on a slab in our DFT code, with a search for lower electronic states, 2 runs (64 to 76 atoms): 32 to 62 s each on 16 vCPUs (AMD EPYC).", "searches for saddles and their ends with a learned potential, and not DFT (76 atoms): 6 s on one shared H100.", "rev-vdW-DF2 force constants of an adsorbate by finite differences in our DFT code, 2 runs (76 atoms): 721 to 809 s each on 16 vCPUs (AMD EPYC)."]}